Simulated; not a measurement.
{"formula": "Sr4Ni", "space_group": "Pm-3m", "property": "plasma frequency and Fermi velocity", "method": {"name": "r²SCAN", "program": "The DFT code and BoltzTraP2 26.3.1", "known_error": "In our tests on 28 metals, its plasma frequencies missed the measured ones by 13% in the median and were mostly too high, most of all in the magnets Fe and FeSn, at 1.7 and 2.6 times the measured."}, "notes": ["BoltzTraP2 interpolated the bands from 650 irreducible k-points. The sums over the Fermi surface are at 300 K, without spin–orbit coupling. The plasma frequency is Drude's, unscreened. All electrons are taken to have one mean free path λ, which isn't calculated. Correlations that make electrons heavier are left out."], "caution": "The crystal's structure or ground state is in some doubt; see the notes after the results.", "values": {"plasma_frequency_eV": 2.97, "rms_fermi_velocity_1e5_m_per_s": 4.47, "resistivity_times_mean_free_path_1e-16_ohm_m2": 26.8}, "structure": {"cell": {"a": 6.016}, "sites": [["Sr", "1a", 0, 0, 0], ["Sr", "3c", 0, 0.5, 0.5], ["Ni", "1b", 0.5, 0.5, 0.5]], "relaxed_in": "r²SCAN", "starting_structure": "a calculated one from the Alexandria database"}, "ground_state": {"method": "r²SCAN", "program": "dft", "energy_above_hull_meV_per_atom": 62, "magnetic_order": "none"}, "notes_on_the_results": {"notes": ["On their own k-mesh, these sums have 0.74 states per eV and atom at the Fermi level.", "The remaining notes are on the crystal's structure and ground state.", "Another structure of this formula, one from Alexandria in space group Cmce, lies 18 meV per atom below the crystal."]}, "run_times": {"this_property": ["r²SCAN single point with band energies, 3 runs (5 atoms, 256 k-points): from 8 s (bands at 28 k-points) to 12 s (bands at 56 k-points) on 4 vCPUs, summing to 31 s.", "r²SCAN single point with band energies, 6 runs (5 atoms, 256 k-points): from 7 s (bands at 320 k-points) to 10 s (bands at 650 k-points) on 16 vCPUs (AMD EPYC), summing to 52 s.", "BoltzTraP2, band interpolation and Boltzmann transport, 5 runs (5 atoms, 6 bands): from 3 s (56 irreducible k-points) to 9 s (650 irreducible k-points) on 4 vCPUs (Intel Xeon), summing to 25 s.", "Together these used 18 vCPU-minutes."]}}